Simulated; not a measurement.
{"material": "amorphous Y₃₇Hf₃₃Zr₃₀ oxide", "nominal_atomic_percent": {"Hf": 11.72, "O": 64.48, "Y": 13.14, "Zr": 10.66}, "how_its_cells_were_made": "The learned potential PET-MAD-S 1.6 cooled 6 melts of about 101 atoms (starting temperature 4300 to 4500 K) at 95 to 290 K/ps, with its pressure corrected to DFT's, to 45% of their starting temperature, and then to 300 K in a few ps. VASP, in r²SCAN+rVV10 without spin, then relaxed each glass's atoms and volume at 0 K. Springs kept the hot anions from pairing. So fast a quench leaves more disorder than a real glass has, and the composition may really crystallise or unmix.", "cell": "Number 3 of 6. One cell's values scatter about the glass's.", "atoms_in_the_cell": {"Hf": 12, "O": 65, "Y": 14, "Zr": 10}, "structure": {"method": "A learned potential's quench, last relaxed in r²SCAN+rVV10 by our DFT code.", "cubic_cell_side_angstrom": 10.95, "positions_angstrom": {"Hf": [[8.05, 1.89, 3.06], [8.8, 7.38, 6.25], [10.44, 2.05, 1.04], [5.67, 6.5, 0.56], [5.11, 3.11, 5.83], [7.68, 0.1, 6.43], [9.26, 7.32, 3.13], [10.88, 1.8, 8.22], [2.79, 9.89, 3.1], [5.5, 10.48, 0.99], [5.3, 0.59, 4.1], [0.88, 7.83, 4.77]], "O": [[4.85, 7.41, 5.28], [3.66, 6.12, 0.95], [9.79, 7.77, 1.16], [10.2, 3.61, 8.18], [1.57, 9.52, 9.15], [6.94, 0.09, 8.39], [2.61, 9.32, 1.09], [6.36, 9.86, 5.21], [7.49, 6.62, 10.36], [3.2, 3.32, 10.67], [5.98, 1.25, 6.05], [0.15, 0.15, 6.98], [3.73, 10.42, 4.86], [10.71, 4.01, 0.66], [7.66, 6.92, 4.57], [8.95, 5.48, 7.11], [1.55, 0.6, 4.06], [1.38, 1.33, 1.25], [10.04, 1.24, 10.08], [5.15, 5.5, 9.77], [8.38, 2.57, 1.12], [10.71, 3.78, 5.62], [3.65, 1.99, 4.91], [9.43, 9.22, 9.55], [1.69, 9.29, 5.98], [7.44, 3.67, 9.7], [3.4, 7.31, 7.73], [8.73, 9.38, 7.01], [6.13, 2.6, 3.83], [5.61, 6.69, 2.68], [3.95, 0.72, 2.37], [7.12, 7.33, 7.45], [9.86, 8.73, 4.65], [5.35, 8.47, 0.14], [8.79, 1.66, 7.37], [6.42, 4.65, 1.3], [1.64, 2.33, 7.05], [1.92, 6.08, 5.47], [0.78, 9.32, 3.11], [4.94, 9.48, 2.77], [0.19, 9.9, 0.5], [10.77, 7.53, 7.16], [4.66, 4.77, 4.6], [1.5, 7.07, 10.67], [10.19, 6.33, 4.91], [0.45, 6.73, 2.82], [1.97, 4.34, 2.62], [3.88, 4.2, 7.06], [9.37, 0.27, 1.99], [8.45, 3.59, 4.27], [7.83, 8.69, 2.53], [3.87, 10.69, 10.44], [7.33, 10.21, 0.01], [5.84, 1.26, 10.74], [6.78, 4.07, 6.5], [6.63, 0.48, 2.51], [8.55, 0.78, 4.72], [1.74, 4.75, 8.84], [2.71, 7.95, 3.65], [4.83, 2.45, 8.57], [3.54, 0.19, 7.42], [10.4, 2.29, 3.05], [8.79, 5.48, 2.49], [5.08, 9.27, 8.53], [1.62, 1.55, 9.41]], "Y": [[2.49, 2.26, 2.95], [10.42, 10.87, 3.92], [5.35, 3.41, 10.72], [0.33, 5.27, 7.16], [3.37, 8.17, 9.84], [6.76, 4.9, 3.58], [7.89, 1.53, 9.79], [8.56, 4.8, 0.4], [6.87, 5.38, 8.38], [10.67, 4.51, 3.56], [3.43, 5.99, 3.11], [4.17, 9.08, 6.56], [1.83, 4.92, 0.2], [7.21, 8.75, 9.11]], "Zr": [[3.72, 6.02, 6.29], [4.95, 0.42, 8.84], [2.84, 3.12, 8.61], [9.11, 9.62, 0.72], [6.22, 8.3, 3.82], [8.84, 3.53, 6.35], [0.89, 8.1, 1.28], [10.82, 9.3, 8.05], [2.15, 0.56, 6.04], [1.82, 10.93, 10.71]]}}, "density": {"method": "The volume that VASP's r²SCAN+rVV10 gave after the learned potential's quench.", "known_error": "It was 4% from the measured density (root mean square) in 45 oxide glasses and dense films.", "g_per_cm3": 6.75}, "thermal_conductivity": {"method": "Calculated by the harmonic theory of Allen and Feldman, in r²SCAN+rVV10 without spin, by our plane-wave PAW DFT code. That relaxed the cell's atoms again at its volume, to 0.003 eV/Å, and found its force constants by perturbation theory, at 500 eV and Γ. They were interpolated to 4×4×4 wavevectors, with the long-ranged forces of the Born charges. A mode's diffusivity sums its couplings to the others by the heat flux, and we gave that sum's delta function a Gaussian's standard deviation of 1.1 meV, which is four spacings of the lower half of the modes. The modes have Bose–Einstein statistics, and the structure is frozen at every temperature. Anharmonicity, the long free paths of sound waves, any electrons' heat and a film's interfaces are left out.", "known_error": "It usually reads low, and it failed its check on films. For about 55 bulk oxide glasses at room temperature, it gave a median 0.8 of the measured value, and 0.65 to 1.1 for eight in ten. About a quarter of those were measured as diffusivities, which we multiplied by our own heat capacities. For 19 oxide and nitride films the median was 0.8 too, but that range was 0.5 to 1.6, and it predicted the changes between one laboratory's films no better than assuming none. In–Zn and In–Ga–Zn oxides read 0.45 to 0.75, and no oxide of Hf or Zr could be checked. Other temperatures are nearly unchecked, and the cold values can be much lower still, as Si₃N₄'s was at 100 K.", "at_300_k_w_per_m_k": 0.901, "along_x_y_and_z_at_300_k_w_per_m_k": [0.923, 0.919, 0.861], "by_temperature_w_per_m_k": {"100 K": 0.444, "150 K": 0.622, "200 K": 0.75, "250 K": 0.839, "300 K": 0.901, "400 K": 0.976, "500 K": 1.02, "600 K": 1.04}}, "dielectric_response": {"method": "Perturbation theory in r²SCAN+rVV10 by our DFT code, on a shifted 2×2×2 mesh, with the ions' part from the harmonic modes at Γ. One soft mode can dominate that part in a cell.", "known_error": "These weren't themselves checked against measurements. In 356 oxide cells both constants were a median 2% above those of a method in VASP, whose static constant erred by about 25% against measured oxides. That one was 1.6 to 1.8 times too high for five of nine films with much La or Zr, and only 0.4 to 0.6 of the four highest measured constants, those of Nb₂O₅, SrTa₂O₆, LaLuO₃ and a bismuth borate.", "electronic_dielectric_constant": 4.31, "static_dielectric_constant": 22.6, "mean_born_charges_e": {"Hf": 4.85, "O": -2.5, "Y": 3.88, "Zr": 5.02}}, "notes_on_the_results": {"remarks": ["1 of the 6 melts showed Bragg peaks at first, and ended amorphous only when cooled again, faster."]}, "run_times": ["r²SCAN+rVV10 relaxation, perturbation theory with a field and Allen–Feldman sums in our DFT code (101 atoms): 939 s on 16 vCPUs (AMD EPYC)."]}